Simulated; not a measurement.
{"formula": "C10H6Cd2O10", "space_group": "C2/c", "property": "Bader charges", "method": {"name": "r²SCAN+rVV10, with Bader's analysis of the density", "program": "our DFT code", "known_error": "In our tests on over 100 crystals, our DFT code's and VASP's mean charges of an element differed by 0.01 e in the median, and by about 0.3 e at most, in perchlorates, where our DFT code's match a calculation with all the electrons."}, "notes": ["Sites are numbered by element in the order of the structure's list, and are given only where an element's atoms differ by 0.05 e or more.", "A Bader charge is not an oxidation state: in a salt it's usually smaller, and in an alloy it also counts how the atoms share the space.", "Our own script averages the atoms' charges, and gives any maximum of the density on a bond between two like atoms of a non-metal or metalloid to those atoms.", "The remaining notes are on the crystal's structure and ground state.", "The gap in r²SCAN+rVV10 is typically 20 to 30% too narrow, by our tests."], "structure": {"cell": {"a": 15.631, "b": 10.52, "c": 7.307, "beta": 112.14}, "sites": [["Cd", "8f", 0.19, 0.0862, 0.4654], ["H", "8f", 0.0301, 0.1509, 0.1223], ["H", "8f", 0.0752, 0.3976, 0.232], ["H", "8f", 0.121, 0.1799, 0.1007], ["C", "8f", 0.0426, 0.487, 0.2414], ["C", "8f", 0.0426, 0.2836, 0.7396], ["C", "8f", 0.0857, 0.3988, 0.7308], ["C", "8f", 0.0899, 0.1592, 0.7396], ["C", "8f", 0.1733, 0.4035, 0.6942], ["O", "8f", 0.0713, 0.0992, 0.5803], ["O", "8f", 0.0911, 0.1878, 0.1973], ["O", "8f", 0.1447, 0.1218, 0.9064], ["O", "8f", 0.1964, 0.3105, 0.6122], ["O", "8f", 0.2206, 0.4951, 0.2334]], "relaxed_in": "r²SCAN+rVV10", "starting_structure": "a measured one from the Crystallography Open Database"}, "values": {"mean_charges_e": {"Cd": 1.45, "H": 0.47, "C": 0.68, "O": -1.25}, "charges_of_unlike_sites_e": {"H1": 0.63, "H2": 0.14, "H3": 0.63, "C1": -0.02, "C2": -0.02, "C3": 0.0, "C4": 1.75, "C5": 1.69}, "mean_basin_volumes_Å3": {"Cd": 14.3, "H": 2.9, "C": 7.7, "O": 15.3}}, "ground_state": {"method": "r²SCAN+rVV10", "program": "our DFT code", "energy_above_hull_meV_per_atom": 136, "magnetic_order": "none"}, "run_times": {"this_property": ["Our DFT code, r²SCAN+rVV10 single point with Bader charges (56 atoms, 75 k-points): 42 s on 16 vCPUs (AMD EPYC)."]}}